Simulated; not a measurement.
{"formula": "NaSrPaO4", "space_group": "Imma", "property": "relaxed structure and formation energy", "method": {"name": "r²SCAN", "program": "dft", "known_error": "On compounds of Pa to Cm in our tests, with or without rVV10, it missed over 50 measured formation enthalpies by 0.07 to 0.08 eV per atom and 147 volumes by 2.2% on average. Its competing phases and elements may have used any of our builds. Put on one zero, their energies agreed within 0.13 meV per atom in nine of ten, but about one magnetic run in fifty ended in another state."}, "notes": ["A learned potential took the relaxation's first steps, and DFT finished it. No distortion of lower symmetry was looked for, except any that an order of spins or orbitals brings, so the crystal may be unstable against one.", "The values with spin–orbit coupling rest on a further run, with no atom moved. All the others leave it out. With Pa to Cm we haven't tested the coupling's effect on the formation energy against measurement, and it can differ much between functionals and between programs.", "The hull is built from a list of measured and predicted phases of these elements, in the same method. Most of those were relaxed by a learned potential and then loosely by DFT, which in a few left the potential's cell as it was.", "In our tests the cohesive energies of Th to Cm missed by up to 1 eV per atom.", "A label such as O1 counts that element's sites, in the structure's order.", "The formation energy is relative to bcc Na, fcc Sr (ferromagnetic in r²SCAN, unlike the real metal; the moments lower that metal by about 8 meV per Sr atom), tetragonal Pa and O₂ molecules.", "Our list of phases has no other structure of this formula, so none was compared.", "Few compounds of Pa have been made, so a missing competing phase is likelier than usual.", "Protactinium has no stable isotope, so this crystal is radioactive.", "Where empty 5f levels set the gap, that in r²SCAN can be far narrower than a hybrid functional's, and we haven't tested it against measurement.", "With spin–orbit coupling a gap in r²SCAN is usually too narrow, so it needn't be nearer the real one than the gap without."], "structure": {"cell": {"a": 7.135, "b": 7.158, "c": 10.124}, "sites": [["Na", "4e", 0, 0.25, 0.5957], ["Sr", "4a", 0, 0, 0], ["Pa", "4c", 0.25, 0.25, 0.25], ["O", "8h", 0, 0.0556, 0.2454], ["O", "8i", 0.2347, 0.25, 0.0444]], "relaxed_in": "r²SCAN", "before_relaxation": {"source": "a calculated one from the Alexandria database", "space_group": "Imma", "cell": {"a": 7.168, "b": 7.242, "c": 10.193}, "sites": [["Na", "4e", 0, 0.25, 0.5947], ["Sr", "4a", 0, 0, 0], ["Pa", "4c", 0.25, 0.25, 0.25], ["O", "8h", 0, 0.0574, 0.2455], ["O", "8i", 0.2344, 0.25, 0.0444]]}}, "values": {"formation_energy_eV_per_atom": -3.184, "energy_above_hull_meV_per_atom": 93, "cohesive_energy_eV_per_atom": 6.13, "band_gap_eV": 3.63, "gap_is_direct": false, "least_direct_gap_eV": 3.73, "density_g_per_cm3": 5.21, "volume_Å3_per_atom": 18.46, "magnetic_order": "none", "formation_energy_with_spin_orbit_eV_per_atom": -3.199, "band_gap_with_spin_orbit_eV": 3.44, "least_direct_gap_with_spin_orbit_eV": 3.52, "dimensions_of_bonding": 3, "is_polar": false, "nearest_neighbours_Å": {"Pa–O": 2.08, "Na–O": 2.36, "Sr–O": 2.49}, "neighbours": {"Na": "4 O (2 at 2.36 and 2 at 2.71 Å, the nearest two 106° apart) [NaO₄ tetrahedron, uneven bonds]", "Sr": "6 O (4 at 2.49 and 2 at 2.52 Å) [SrO₆ octahedron, angles 73 to 107°]", "Pa": "6 O (2 at 2.08 and 4 at 2.26 Å) [PaO₆ octahedron, angles 76 to 104°]", "O1": "2 Pa at 2.26 Å (104° apart), 1 Sr at 2.52 Å and 1 Na at 2.71 Å", "O2": "1 Pa at 2.08 Å, 1 Na at 2.36 Å and 2 Sr at 2.49 Å"}, "shortest_distances_of_other_pairs_Å": {"Pa–Pa": 3.57, "Sr–Pa": 3.58, "Sr–Sr": 3.58, "Na–Pa": 3.93}, "lowest_mixture_of_other_formulas": [{"formula": "Sr4Pa2O9", "space_group": "P2_1/c", "share_of_atoms": 0.476, "formation_energy_eV_per_atom": -3.536, "structure_is_by_analogy": true}, {"formula": "Na3PaO4", "space_group": "Fmmm", "share_of_atoms": 0.381, "formation_energy_eV_per_atom": -2.733, "structure_is_by_analogy": true}, {"formula": "SrPa2O6", "space_group": "C2/m", "share_of_atoms": 0.143, "formation_energy_eV_per_atom": -3.865, "structure_is_from": "our own calculations"}], "energy_above_that_mixture_meV_per_atom": 93}, "notes_on_the_results": {"notes": ["Through its 4 O, Na shares corners with 6 Sr and 6 Pa. Through its 6 O, Sr shares edges with 2 Sr and 4 Pa, and corners with 6 Na. Through its 6 O, Pa shares edges with 4 Sr and 2 Pa, and corners with 6 Na.", "No moments survive from a start with parallel spins.", "The band gap is indirect, from the zone-boundary point k = (0.5, 0, 0.5) to the zone-boundary point k = (0, 0, 1). The least direct gap lies at a point near k = (0, 0, 0.33). Here k is in the reciprocal axes of the conventional cell."]}, "run_times": {"relaxation_and_ground_state": ["The learned potential PET-MAD, first guess at the structure, which DFT may not use (14 atoms): 8 s on 4 vCPUs (AMD EPYC).", "r²SCAN single point, 3 runs (14 atoms): from 10 s (3×3×3 k-mesh) to 17 s (48 k-points, spin-polarised) on 4 vCPUs (Intel Xeon), summing to 43 s.", "r²SCAN relaxation (14 atoms, 48 k-points, 7 steps): 26 s on 4 vCPUs (Intel Xeon).", "r²SCAN single point with band energies, 2 runs (14 atoms, 48 k-points): 15 s (bands at 31 k-points) and 19 s (bands at 55 k-points) on 4 vCPUs (Intel Xeon).", "r²SCAN+SOC single point with band energies, 2 runs (14 atoms, 3×3×3 k-mesh): 11 s (bands at 11 k-points) and 11 s (with a search for the band edges over many further k-points) on 16 vCPUs (Intel Xeon).", "Together these used 13 vCPU-minutes."]}}